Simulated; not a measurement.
{"formula": "Ac2(CN2)S2", "space_group": "C2/m", "property": "band gap", "method": {"name": "HSE06, without phonons or spin–orbit coupling, but for the values that name the coupling", "program": "dft", "known_error": "In our tests on crystals other than halides to which it gave 4 to 6 eV, HSE06 missed 14 measured band gaps by 0.4 eV on average, nearly always too narrow, and 28 edges of absorption by as much, either way."}, "notes": ["HSE06's band edges were sought on its k-mesh, at points where the ground state's bands lie at or near their edges, and where its own levels pointed to a narrower gap. So a place that symmetry doesn't fix is usually taken from those bands, and is only rough.", "The change that spin–orbit coupling makes to the gap is from HSE06 made self-consistent with it.", "Coordinates of k are in the reciprocal axes of the conventional cell."], "structure": {"cell": {"a": 9.623, "b": 4.473, "c": 7.314, "beta": 97.7}, "sites": [["Ac", "4i", 0.3204, 0, 0.2505], ["C", "2a", 0, 0, 0], ["N", "4i", 0.1158, 0, 0.9464], ["S", "4i", 0.3675, 0, 0.6627]], "relaxed_in": "r²SCAN", "starting_structure": "a calculated one from the Alexandria database"}, "values": {"band_gap_eV": 4.08, "gap_type": "indirect", "valence_top_at": "near k = (0, 0.35, 0.5)", "conduction_bottom_at": "near k = (0.83, 0.24, 0.22)", "least_direct_gap_eV": 4.32, "least_direct_gap_at": "near k = (1, 0.16, 0)", "band_gap_with_spin_orbit_eV": 4.07, "least_direct_gap_with_spin_orbit_eV": 4.3}, "ground_state": {"method": "r²SCAN", "program": "dft", "energy_above_hull_meV_per_atom": 0, "band_gap_eV": 3.46, "band_gap_with_spin_orbit_eV": 3.45, "magnetic_order": "none"}, "run_times": {"this_property": ["HSE06 single point with band energies, 2 runs (7 atoms, 30 k-points): 18 s (bands at 3 k-points) and 20 s (bands at 9 k-points) on 16 vCPUs (Intel Xeon).", "HSE06+SOC single point with band energies (7 atoms, 30 k-points, bands at 3 k-points): 6.0 min on 32 vCPUs (Intel Xeon).", "Together these used 3.4 vCPU-hours."]}}